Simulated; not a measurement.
{"formula": "Y2MnO4(AsO4)", "space_group": "I-4m2", "property": "lattice thermal conductivity", "of": {"temperature_K": 300}, "method": {"name": "the phonons' Boltzmann equation with three-phonon, four-phonon and isotope scattering but none by spins, and wave-like tunnelling between branches, on forces from r²SCAN+U", "program": "The DFT code, phono3py 4.13 and FourPhonon 1.3, with our own scripts for the force constants", "known_error": "In our test of r²SCAN near 300 K on 44 crystals that are bonded in three dimensions, it lay typically 13% above single crystals' measured values and 50% above polycrystals', and one in ten was off by a factor of 2. None of those was a metal or a magnet, or held hydrogen."}, "notes": ["The conductivity is a mean over directions, for the perfect lattice as it is at 0 K, whether or not that survives to this temperature.", "The force constants were fitted to the forces in 58 randomly displaced supercells, with Born charges found by perturbation theory with PBEsol+U, on the crystal as relaxed in that, with a U of 3.9 eV on Mn.", "The strongest bonds set the cubic forces' share, which says little of a loosely held atom.", "The carriers' medians are weighted by the heat that each mode carries, and that of the free path needn't be the product of the other two. These medians follow whichever modes still carry the heat, so more scattering can raise them.", "Branches are counted from the lowest at each wavevector.", "The phonons' mesh has 686 wavevectors, and a listed mode's share of the heat is that of all its equivalent wavevectors together. The modes nearest Γ also stand for the longer waves that the mesh misses, so their shares, and those of the lowest frequencies, depend on the mesh.", "Tunnelling between branches is in the conductivity, and is left out of the shares of the heat and of the medians.", "The crystal is taken as perfectly ordered, and any mixing of its elements on one kind of site, as in a solid solution, would usually lower the conductivity, and greatly if their masses differ widely.", "An element's sites are numbered in the order in which the structure lists them.", "The heat capacity and the diffusivity too are the vibrations' alone.", "Wavevectors q are in the reciprocal axes of the conventional cell.", "The remaining notes are on the crystal's structure and ground state.", "In our tests on oxides, the gap in r²SCAN with a U missed measured ones by 0.5 eV on average, and was about as often too wide as too narrow.", "r²SCAN+U can choose the wrong magnetic order, or give one to a crystal that really has none."], "values": {"conductivity_W_per_m_K": 11, "conductivity_by_axis_W_per_m_K": {"a": 8.9, "b": 8.9, "c": 14}, "isotopically_pure_conductivity_W_per_m_K": 11, "conductivity_in_100_nm_grains_W_per_m_K": 7.0, "conductivity_by_axis_within_one_100_nm_grain_W_per_m_K": {"a": 5.9, "b": 5.9, "c": 9.3}, "frequency_below_which_heat_is_carried_in_100_nm_grains_cm-1": {"50%": 94, "90%": 208}, "percent_of_heat_by_the_lowest_three_branches_in_100_nm_grains": 65, "lattice_thermal_diffusivity_mm2_per_s": 4.5, "isochoric_heat_capacity_MJ_per_m3_K": 2.35, "heat_carriers": {"median_free_path_nm": 34, "median_speed_km_per_s": 3.5, "median_lifetime_ps": 9.4, "percent_of_heat_capacity_that_carries_half_the_heat": 1.6}, "frequency_below_which_heat_is_carried_cm-1": {"50%": 76, "90%": 193}, "percent_of_heat_by_frequency_cm-1": {"0 to 25": 7, "25 to 50": 17, "50 to 75": 26, "75 to 100": 18, "100 to 125": 9, "125 to 150": 6, "150 to 175": 5, "175 to 200": 4, "200 to 225": 3, "225 to 250": 1, "over 250": 4}, "percent_of_heat_by_branch": {"1": 36, "2": 24, "3": 16, "4": 3, "5": 2, "6": 4, "7 to 36": 17}, "modes_that_carry_the_most_heat": [{"branch": 3, "at": "q = (1/7, 0, 1/7)", "equivalent_wavevectors": 8, "frequency_cm-1": 75, "speed_km_per_s": 7.4, "lifetime_ps": 14, "percent_of_heat": 3.8}, {"branch": 1, "at": "q = (1/7, 0, 1/7)", "equivalent_wavevectors": 8, "frequency_cm-1": 30, "speed_km_per_s": 3.2, "lifetime_ps": 64, "percent_of_heat": 3.4}, {"branch": 1, "at": "q = (1/7, 0, 0)", "equivalent_wavevectors": 4, "frequency_cm-1": 13, "speed_km_per_s": 1.9, "lifetime_ps": 350, "percent_of_heat": 3.4}, {"branch": 2, "at": "q = (1/7, 0, 0)", "equivalent_wavevectors": 4, "frequency_cm-1": 24, "speed_km_per_s": 3.5, "lifetime_ps": 97, "percent_of_heat": 3.2}, {"branch": 3, "at": "q = (1/7, 1/7, 1/7)", "equivalent_wavevectors": 8, "frequency_cm-1": 82, "speed_km_per_s": 7.0, "lifetime_ps": 13, "percent_of_heat": 2.6}, {"branch": 3, "at": "q = (1/7, 0, 0)", "equivalent_wavevectors": 4, "frequency_cm-1": 47, "speed_km_per_s": 6.8, "lifetime_ps": 18, "percent_of_heat": 2.1}, {"branch": 3, "at": "q = (0, 0, 1/7)", "equivalent_wavevectors": 2, "frequency_cm-1": 64, "speed_km_per_s": 8.3, "lifetime_ps": 20, "percent_of_heat": 2.1}, {"branch": 1, "at": "q = (2/7, 1/7, 1/7)", "equivalent_wavevectors": 16, "frequency_cm-1": 54, "speed_km_per_s": 4.2, "lifetime_ps": 14, "percent_of_heat": 1.8}], "heat_capacity_weighted_anharmonic_linewidth_percent_of_frequency": 1.5, "cubic_forces_at_classical_thermal_displacements_percent_of_harmonic": 16, "four_phonon_percent_of_heat_carrying_phonons_scattering": 6, "tunnelling_percent_of_conductivity": 4}, "structure": {"cell": {"a": 7.086, "c": 6.256}, "sites": [["Y", "2a", 0, 0, 0], ["Y", "2c", 0, 0.5, 0.25], ["Mn", "2b", 0, 0, 0.5], ["As", "2d", 0, 0.5, 0.75], ["O", "8i", 0.1812, 0, 0.6748], ["O", "8i", 0.3189, 0, 0.0749]], "relaxed_in": "r²SCAN+U (U = 1.7 eV on Mn)", "starting_structure": "a calculated one, made by putting other elements into a structure from the Materials Project or the Crystallography Open Database and relaxing it with the learned potential PET-OMat"}, "ground_state": {"method": "r²SCAN+U", "program": "dft", "energy_above_hull_meV_per_atom": 67, "magnetic_order": "antiferromagnetic"}, "notes_on_the_results": {"notes": ["The forces are those of the antiferromagnetic state that was calculated, at 0 K. Its spins or orbitals then have less symmetry than the crystal, so the fit averages the force constants over their domains, and misses the harmonic forces by 0.8%. Heat that the spins carry is left out, and so is their scattering of phonons. That scattering would lower the lattice's part, above all where the spins are disordered. In our test at 300 K, MnF₂, MnO and MnTe, and NiO and Fe₂O₃ with a U, came out at 0.7 to 1.4 times their measured conductivities, but Cr₂O₃ at 3.4 times.", "The conductivity would be 8% higher without four-phonon scattering, and 1% higher in the relaxation-time approximation.", "Our own correction for the longest sound waves, which phono3py's mesh samples poorly, gives 11% of the conductivity.", "The grains' walls are taken to scatter every phonon. The conductivity in grains includes 0.38 W/(m K) of tunnelling, which was calculated again with the walls' scattering added to the modes' widths. The values by axis within one grain include tunnelling.", "Tunnelling isn't calculated again for the mean values without four-phonon scattering and with one isotope of each element, but is held at 0.37 W/(m K).", "By the fitted force constants, the lowest optical mode at Γ is 84 cm⁻¹, moving the atoms mostly perpendicular to c, with 100% of its kinetic energy on O (54% on O1 and 46% on O2); and the lowest mode of the waves that double the cell, at the zone-boundary point q = (0, 0, 1), is 62 cm⁻¹, moving the atoms mostly perpendicular to c, with 47% of its kinetic energy on Y (24% on Y1 and 24% on Y2), 23% on O (12% on O2 and 12% on O1), 16% on As and 13% on Mn. A mode can be low because its atoms are heavy, so these shares needn't show which atom is held most loosely.", "A separate calculation of its harmonic spectrum, by frozen waves, found no imaginary mode at its own wavevectors."]}, "run_times": {"this_property": ["Drawing of randomly displaced supercells: 2 s on 4 vCPUs (AMD EPYC).", "r²SCAN+U single point, 62 runs (spin-polarised): from 24 s (72 atoms, 2×2×2 k-mesh) to 2.1 min (120 atoms, 12 k-points) on 16 vCPUs (AMD EPYC), summing to 59 min.", "PBEsol+U single point, 4 runs (24 atoms, spin-polarised): from 16 s (18 k-points, light settings) to 26 s (30 k-points) on 4 vCPUs (AMD EPYC), summing to 83 s.", "PBEsol+U single point (24 atoms, 128 k-points, spin-polarised): 21 s on 16 vCPUs (AMD EPYC).", "PBEsol+U search for the lowest filling of the orbitals, 2 runs (24 atoms, 9 k-points, spin-polarised, light settings): 8 to 17 s each on 4 vCPUs (AMD EPYC).", "PBEsol+U relaxation (24 atoms, 30 k-points, spin-polarised, 6 steps): 20 s on 16 vCPUs (AMD EPYC).", "PBEsol+U single point with band energies, 3 runs (24 atoms, 128 k-points, spin-polarised): from 25 s (bands at 15 k-points) to 47 s (bands at 78 k-points) on 16 vCPUs (AMD EPYC), summing to 99 s.", "PBEsol+U DFPT permittivity and Born charges with their ground state (24 atoms, 48 k-points, further k-points of its own for the field's response, spin-polarised): 93 s on 16 vCPUs (AMD EPYC).", "phono3py and FourPhonon, phonon Boltzmann transport with three-phonon scattering and randomly sampled four-phonon processes, after a fit of force constants to given forces (12 atoms, 686 three-phonon q-points): 3.7 min on 16 vCPUs (AMD EPYC).", "Together these used 18 vCPU-hours."]}}